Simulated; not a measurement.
{"formula": "ZnO", "crystal": "ZnO", "space_group": "P6_3mc", "property": "how much a point defect lowers the lattice thermal conductivity", "of": {"defect": "V on Zn's site", "site": "2b (0.3333, 0.6667, -0.0003)", "charge": 1, "unpaired_electrons": 2, "guest's_distance_from_that_site_in_r²SCAN_Å": 0.04, "masses_amu": {"V": 50.9, "Zn": 65.4}, "1e20_per_cm3_as_percent_of_the_atoms": 0.12}, "series": ["Defects on Zn's site in ZnO, at a charge of +1, as scatterers of heat", "V on Zn's site in ZnO, at each charge, as a scatterer of heat", "V on Zn's site in different crystals, at a charge of +1, as a scatterer of heat"], "method": {"programs": "VASP 6.6.1 for the forces, phono3py 4.13 for three-phonon scattering and the Boltzmann equation, FourPhonon 1.3 for four-phonon scattering, and our own scripts for the sum over the three lowest branches, isotope scattering (by Tamura's formula), relaxations, force constants and T-matrix", "steps": ["The defect's spin and starting structure were taken from a separate search of ours in VASP, among several structures.", "It was relaxed in r²SCAN in supercells of 72 and 192 sites, and from r²SCAN's structure in HSE06 and in PBEsol in 72, each at that method's own lattice constants, in a uniform background charge, with its spin held. Since one k-point can distort a defect in the small supercell, r²SCAN relaxed it there with 3 symmetric ones, and the force that one alone then leaves was taken out of the other two methods' relaxations. Its distances and stretching constants are given for the large supercell in r²SCAN, and for the small one in the other two. ", "In each of those, force constants were calculated for the guest and its first neighbours, and for any far-moved or spin-bearing atoms and their neighbours, by moves of ±0.02 Å, with symmetry used for equivalent atoms. In r²SCAN's small supercell that was done for the nearest 18 atoms, out to about the second neighbours, and every method takes the outer ones' part from there. HSE06 and PBEsol take the change from the small supercell to the large one from r²SCAN. Further out, to about 9 Å, the change in the force constants comes from the defect's strain and the pure crystal's third-order constants.", "Each phonon's rate of scattering is the T-matrix's, which holds to all orders for one defect in an endless crystal (after Mingo and others, 2010). It's averaged over the defect's orientations, multiplied by the concentration, and added to the phonon's other rates. A rate that is given for a frequency is a weighted mean over the phonons within about 12% of it, each scaled to it as the fourth power (or within about 20% and as the square, for the pure crystal's). So near a sharp resonance it can be far from the rate at that very frequency. Mass and bonds interfere, so their separate parts don't add up to the whole. A resonance here is a frequency at which one scattering channel's phase shift rises through an odd multiple of π/2, where that channel scatters as strongly as it can. It may be sharp or very broad, and is counted only if the shift goes on by at least 0.1π before it falls back. The shifts are found with the crystal's spectrum smoothed over about 0.2% of its highest frequency, so a resonance that needs a sharper feature of that spectrum, such as a flat band's edge, isn't counted. In 200 tests on coarser grids of frequencies and wavevectors, 96% gave the same result within 3%. In the others the lowest resonance moved by up to 60%, or was found on only one grid.", "The pure crystal was relaxed in each method, at 0 K and with no thermal expansion. HSE06's was relaxed in r²SCAN with the hybrid's change in the forces and stress added, as found in a supercell of 72 atoms.", "Its harmonic force constants come from moving each atom by ±0.02 Å, in r²SCAN in a supercell of 192 atoms. HSE06's and PBEsol's are those, plus the method's own difference from r²SCAN in 72 atoms. Each supercell has one k-point, away from Γ, and a cutoff of 420 eV. The dipoles' long-range part has VASP's Born charges in PBEsol, and the electronic permittivity in r²SCAN from our DFT code. It's multiplied by 1.09 in HSE06 and 0.88 in PBEsol, as fitted to their distant force constants.", "Its third- and fourth-order constants were fitted to the forces in small, randomly shaken supercells, in r²SCAN and in PBEsol. HSE06 has no fit of its own. It takes r²SCAN's, with the third order multiplied by 0.94, the ratio of the two methods' cubic forces in one shaken supercell.", "The conductivity is the lattice's alone, with three-phonon, four-phonon and natural isotope scattering, and is a mean over directions unless one is named. Relaxation times were summed over a mesh of 10,625 wavevectors, except in the three lowest branches, which our own script summed over 6,000 distinct ones that crowd towards Γ. There the three- and four-phonon rates are interpolated, with the three-phonon ones near Γ calculated on meshes two and four times as fine. For longer waves than were calculated, both are taken to fall as the square of the frequency. What the full solution of the Boltzmann equation adds to the relaxation times' result was taken from a mesh of 2,025 wavevectors, and the tunnelling between branches was added."], "known_error": "This method missed our pass mark against measurements at 300 K. For 11 impurities that give few free carriers, r²SCAN's added thermal resistivity is typically off by a factor of 1.6, either way, where the mark was 1.5. The worst three are off by 2.5 to 3, and the conductivity itself typically by 22%. Of 21 pairs of their samples that differ clearly, 15 are in the right order. A twelfth impurity gave no result. No oxide is in that check. It's much worse for dopants that give free carriers. For five in Si, 3C-SiC and GaN, the measured added resistivity is typically four times r²SCAN's, and can be far more, probably because the carriers' own scattering is left out. So these values aren't those of a crystal with that many free carriers. The change in the force constants is cut off beyond the nearest atoms, in every method alike. Against r²SCAN's own forces for a frozen sound wave, on ten dopants, that put the bonds' part of the scattering off by about 10% in the middle of the acoustic band, and by a typical factor of 1.5 (2.7 at worst) at the lowest frequencies tested, either way. Against published calculations of 12 defects, r²SCAN's added resistivity is within 40% for nine. For three shallow dopants it's about two to four times smaller than theirs, which we haven't explained."}, "results": {"r²SCAN": {"mean_conductivity_at_300_K_without_free_carriers_W_per_m_K": {"pure": 45.6, "1e17 per cm³": 45.6, "1e18 per cm³": 45.5, "1e19 per cm³": 45.1, "1e20 per cm³": 41.2, "1e21 per cm³": 26.2}, "defects_per_cm3_that_lower_it_by": {"a tenth": 1e+20, "half": "over 1e21"}, "with_1e20_defects_per_cm3": {"fall_at_300_K_percent": 9.7, "added_thermal_resistivity_at_300_K_m_K_per_kW": 2.3, "conductivity_at_300_K_with_part_of_the_scattering_W_per_m_K": {"the change of mass alone": 44.9, "the change of the bonds alone": 41.5}, "other_conductivities_W_per_m_K": {"across c, at 300 K": {"pure": 44.1, "with_defects": 40.4}, "along c, at 300 K": {"pure": 48.6, "with_defects": 42.8}, "at 200 K": {"pure": 77.9, "with_defects": 66.5}, "at 400 K": {"pure": 31.5, "with_defects": 29.3}, "at 600 K": {"pure": 18.9, "with_defects": 18.0}, "with boundaries that limit free paths to 20 nm, at 300 K": {"pure": 11.0, "with_defects": 10.4}, "with boundaries that limit free paths to 100 nm, at 300 K": {"pure": 22.2, "with_defects": 20.4}, "with boundaries that limit free paths to 1000 nm, at 300 K": {"pure": 36.3, "with_defects": 32.8}}, "below_which_half_of_the_heat_is_carried_by_relaxation_times_at_300_K": {"frequency_THz": {"pure": 2.4}, "free_path_nm": {"pure": 98}}, "mean_scattering_rates_of_phonons_at_300_K_per_ns": {"1.5 THz": {"by_the_defects": 0.59, "by_their_mass_alone": 0.045, "by_their_bonds_alone": 0.6, "in_the_pure_crystal": 14}, "2 THz": {"by_the_defects": 1.7, "by_their_mass_alone": 0.16, "by_their_bonds_alone": 1.9, "in_the_pure_crystal": 22}, "3 THz": {"by_the_defects": 15, "by_their_mass_alone": 2.0, "by_their_bonds_alone": 15, "in_the_pure_crystal": 72}, "4 THz": {"by_the_defects": 12, "by_their_mass_alone": 4.2, "by_their_bonds_alone": 8.6, "in_the_pure_crystal": 120}}}, "lowest_resonance": "none up to 5.8 THz, below which over 90% of the pure crystal's heat is carried", "the_guest's_neighbours": [{"to": "3 O", "distance_Å": 1.92, "stretching_constant_eV_per_Å2": 10.5}, {"to": "1 O", "distance_Å": 1.93, "stretching_constant_eV_per_Å2": 9.7}], "Zn's_neighbours_in_the_pure_crystal": [{"to": "3 O", "distance_Å": 1.97, "stretching_constant_eV_per_Å2": 6.0}, {"to": "1 O", "distance_Å": 1.98, "stretching_constant_eV_per_Å2": 5.6}], "principal_stiffnesses_against_moving_that_atom_alone_eV_per_Å2": {"V": [17.4, 20.3, 20.3], "Zn in the pure crystal": [10.8, 11.5, 11.5]}}, "HSE06": {"mean_conductivity_at_300_K_without_free_carriers_W_per_m_K": {"pure": 51.5, "1e17 per cm³": 51.5, "1e18 per cm³": 51.5, "1e19 per cm³": 51.0, "1e20 per cm³": 47.0, "1e21 per cm³": 30.8}, "defects_per_cm3_that_lower_it_by": {"a tenth": 1.2e+20, "half": "over 1e21"}, "with_1e20_defects_per_cm3": {"fall_at_300_K_percent": 8.8, "added_thermal_resistivity_at_300_K_m_K_per_kW": 1.9, "conductivity_at_300_K_with_part_of_the_scattering_W_per_m_K": {"the change of mass alone": 50.7, "the change of the bonds alone": 47.4}, "other_conductivities_W_per_m_K": {"across c, at 300 K": {"pure": 50.4, "with_defects": 46.5}, "along c, at 300 K": {"pure": 53.7, "with_defects": 48.0}, "at 200 K": {"pure": 88.8, "with_defects": 77.1}, "at 400 K": {"pure": 35.4, "with_defects": 33.2}, "at 600 K": {"pure": 21.1, "with_defects": 20.2}, "with boundaries that limit free paths to 20 nm, at 300 K": {"pure": 11.0, "with_defects": 10.4}, "with boundaries that limit free paths to 100 nm, at 300 K": {"pure": 22.6, "with_defects": 20.8}, "with boundaries that limit free paths to 1000 nm, at 300 K": {"pure": 39.1, "with_defects": 35.5}}, "below_which_half_of_the_heat_is_carried_by_relaxation_times_at_300_K": {"frequency_THz": {"pure": 2.3}, "free_path_nm": {"pure": 140}}, "mean_scattering_rates_of_phonons_at_300_K_per_ns": {"1.5 THz": {"by_the_defects": 0.39, "by_their_mass_alone": 0.04, "by_their_bonds_alone": 0.38, "in_the_pure_crystal": 11}, "2 THz": {"by_the_defects": 1.1, "by_their_mass_alone": 0.13, "by_their_bonds_alone": 1.1, "in_the_pure_crystal": 18}, "3 THz": {"by_the_defects": 13, "by_their_mass_alone": 1.5, "by_their_bonds_alone": 15, "in_the_pure_crystal": 66}, "4 THz": {"by_the_defects": 12, "by_their_mass_alone": 4.0, "by_their_bonds_alone": 9.4, "in_the_pure_crystal": 130}}}, "lowest_resonance": "none up to 5.7 THz, below which over 90% of the pure crystal's heat is carried", "the_guest's_neighbours": [{"to": "3 O", "distance_Å": 1.91, "stretching_constant_eV_per_Å2": 10.3}, {"to": "1 O", "distance_Å": 1.93, "stretching_constant_eV_per_Å2": 9.7}], "Zn's_neighbours_in_the_pure_crystal": [{"to": "3 O", "distance_Å": 1.98, "stretching_constant_eV_per_Å2": 5.6}, {"to": "1 O", "distance_Å": 1.99, "stretching_constant_eV_per_Å2": 5.2}], "principal_stiffnesses_against_moving_that_atom_alone_eV_per_Å2": {"V": [18.1, 21.0, 21.0], "Zn in the pure crystal": [10.6, 11.4, 11.4]}}, "PBEsol": {"no_result": "Relaxed in PBEsol, in the small supercell, its highest filled level lies only 0.04 eV below the lowest empty one of that spin. Its vibrations would then mix those levels, which force constants don't describe."}}, "agreement": "At 300 K, 1e20 of these defects per cm³ lower the mean conductivity by 9.7% in r²SCAN and 8.8% in HSE06. So the methods roughly agree on the added resistivity, whose largest value is 1.25 times the smallest. Beside that of the Zn that it replaces, the guest's mean stiffness is 72% higher in r²SCAN and 79% higher in HSE06. In r²SCAN and HSE06 the change of the bonds alone scatters more than that of mass. None of them has a resonance in the range that was searched.", "structure": {"host": {"cell_in_Å": {"r²SCAN": {"a": 3.241, "c": 5.22}, "HSE06": {"a": 3.255, "c": 5.244}, "PBEsol": {"a": 3.236, "c": 5.225}}, "sites_in_r²SCAN": [["Zn", "2b", 0.3333, 0.6667, -0.0003], ["O", "2b", 0.3333, 0.6667, 0.3793]], "starting_structure": "a measured one from the Crystallography Open Database"}, "the_guest's_place_in_r²SCAN_as_fractions_of_the_cell": [0.333, 0.667, 0.993], "nearby_atoms_in_r²SCAN_in_Å_from_the_guest_with_x_along_a_and_y_in_the_plane_of_a_and_b": [["V", 0.0, 0.0, 0.0], ["O", 1.58, -0.91, -0.57], ["O", 0.0, 1.83, -0.57], ["O", -1.58, -0.91, -0.57], ["O", 0.0, 0.0, 1.93], ["O", 0.0, 0.0, -3.16], ["Zn", 1.64, -0.95, -2.61], ["Zn", 0.0, 1.89, -2.61], ["Zn", -1.64, -0.95, -2.61], ["Zn", 1.64, -0.95, 2.67], ["Zn", 0.0, 1.89, 2.67], ["Zn", -1.64, -0.95, 2.67], ["Zn", -1.65, 2.83, 0.04], ["Zn", 1.63, -2.84, 0.04], ["Zn", 3.28, 0.01, 0.04], ["Zn", 1.65, 2.83, 0.04], ["Zn", -3.28, 0.01, 0.04], ["Zn", -1.63, -2.84, 0.04]]}, "notes": {"on all the methods": ["These values are for this defect alone, spread at random, with no clusters or precipitates. The higher concentrations may be far more than the crystal can dissolve.", "A charged defect comes with free carriers or with other defects that balance its charge, and their own scattering is left out, as is any heat that carriers conduct. For a shallow dopant, the free carriers can scatter more than the dopant does.", "The charge's pull on the ions is included only within the supercell. In 16 tests in r²SCAN, carrying it on to 11 Å by Coulomb's law typically raised the added resistivity by about 10% (from −4 to +21%), so it's probably a little low here, unless other charges screen that pull. The rates at the lowest frequencies typically rose by half, and at most nearly threefold, while some others fell. In 56 more tests it moved the lowest resonance by over 10% in about a tenth, and at most by a factor of two.", "Scattering by the defect's spin, or by its hopping between equivalent distortions, is left out.", "Spin–orbit coupling is left out.", "In r²SCAN, the added resistivity at 1e20 per cm³ changes by 3.2% without the finest mesh of wavevectors, by relaxation times, and by under 0.1% if the second neighbours' own force constants come from the strain alone.", "The pure crystal's own force constants and scattering rates were calculated once beforehand, in 715 core-hours, which the runs below leave out.", "VASP prints its BRMIX warning once in a charged cell's first, rough run, since that starts from neutral atoms' density. That one is harmless."]}, "run_times": ["r²SCAN relaxation in VASP, 4 runs (72 to 192 atoms): 1,034 to 7,534 s each on 32 vCPUs (AMD EPYC, Intel Xeon).", "r²SCAN relaxation in VASP (72 atoms): 800 s on 16 vCPUs (AMD EPYC).", "r²SCAN force constants in VASP, 7 runs (72 atoms): 1,402 to 2,596 s each on 16 vCPUs (AMD EPYC, Intel Xeon).", "the change in the force constants, and the supercell's stability, 6 runs: 2 s each on 4 vCPUs (AMD EPYC).", "r²SCAN force constants in VASP, 3 runs (192 atoms): 7,160 to 14,244 s each on 32 vCPUs (Intel Xeon).", "the T-matrix, and the Boltzmann equation in phono3py, 2 runs: 182 to 257 s each on 16 vCPUs (AMD EPYC, Intel Xeon).", "the scattering's phase shifts, for any resonances, 2 runs: 71 to 72 s each on 16 vCPUs (AMD EPYC).", "HSE06 relaxation in VASP (72 atoms): 2,035 s on 32 vCPUs (Intel Xeon).", "HSE06 single point, with the orbitals' phases, in VASP (72 atoms): 678 s on 32 vCPUs (Intel Xeon).", "HSE06 force constants in VASP, 3 runs (72 atoms): 4,102 to 5,590 s each on 32 vCPUs (Intel Xeon).", "PBEsol relaxation in VASP, 2 runs (72 atoms): 950 to 1,354 s each on 16 vCPUs (AMD EPYC, Intel Xeon)."]}